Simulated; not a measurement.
{"formula": "ScPSe3S", "space_group": "P-1", "property": "point defect", "of": {"defect": "Se vacancy", "site": ["Se", "2i", 0.119, 0.5439, 0.787]}, "method": {"name": "HSE06 supercell at one k-point, with the atoms held where r²SCAN+rVV10 left them after a search in PBEsol, and corrected for its size", "program": "VASP 6.6.1, with our DFT code for the band gap and the permittivities, and pydefect 0.10.1 for the correction", "known_error": "Seven anion vacancies' levels were 0.5 eV from measured ones on average."}, "notes": ["The remaining notes are on the crystal's structure and ground state.", "The gap in r²SCAN+rVV10 is typically 20 to 30% too narrow, by our tests."], "caution": "Some of these results are doubtful; see the notes after them.", "structure": {"cell": {"a": 6.499, "b": 6.728, "c": 6.955, "alpha": 84.63, "beta": 89.45, "gamma": 78.54}, "sites": [["Sc", "2i", 0.2114, 0.1869, 0.0653], ["P", "2i", 0.3133, 0.7764, 0.8094], ["Se", "2i", 0.0642, 0.0531, 0.7401], ["Se", "2i", 0.119, 0.5439, 0.787], ["Se", "2i", 0.4127, 0.2636, 0.374], ["S", "2i", 0.4138, 0.7886, 0.0874]], "relaxed_in": "r²SCAN+rVV10", "starting_structure": "a calculated one from the Open Quantum Materials Database"}, "values": {"host_band_gap_eV": 2.0, "stable_charges": [2, 1, 0], "further_charges_may_be_stable": true, "transition_levels": [{"charges": "+2/+1", "above_valence_band_eV": 0.18, "below_conduction_band_eV": 1.82}, {"charges": "+1/0", "above_valence_band_eV": 0.54, "below_conduction_band_eV": 1.46}]}, "ground_state": {"method": "r²SCAN+rVV10", "program": "our DFT code", "energy_above_hull_meV_per_atom": 5, "magnetic_order": "none"}, "notes_on_the_results": {"notes": ["Charges from +2 to 0 were calculated, in a supercell of 48 atoms whose images lie 10.5 Å apart. There, at one mean-value k-point, away from Γ, VASP relaxed seven defect structures with PBEsol, and then, with r²SCAN+rVV10, the best at each charge that the defect held. A relaxation stops, often at its first step in the second functional, once it is predicted to gain under 4 meV more in the first or 8 meV in the second, and that gain is counted. One that runs out of steps may have up to 50 meV left. The size correction (after Kumagai and Oba) uses a static permittivity of 5.7 to 13.4 by axis. Of three sites it is on the one that is lowest at a charge of +2, by 0.05 and 0.30 eV in PBEsol. Its other charges were started only there, and on another site its levels may differ.", "VASP then ran HSE06 on three of the defect's structures and on the perfect cell, with the atoms held. Those are the states that were stable in r²SCAN or might become so, and the hybrid hasn't tested any other charge. The valence-band top is the perfect cell's highest level, moved by r²SCAN's step from its k-point to the true top, and the gap of 2.0 eV is HSE06's by our DFT code.", "As the Fermi level rises through the gap, the defect's charge seems to go from +2 to +1, then 0. (+2/+1) lies 0.18 eV above the valence-band top and 1.82 eV below the conduction-band bottom. (+1/0) lies 0.54 eV above the valence-band top and 1.46 eV below the conduction-band bottom. No negative state was found to be stable in the gap.", "Counting from the valence-band top, the study from r²SCAN+rVV10's energies, in the same gap, has (+2/+1) at 0.16 eV; (+1/0) at 0.55 eV.", "At a charge of +2, its nearest P (at first 2.21 Å away) moves about 0.4 Å outwards. At a charge of +1, with one unpaired electron and 84% of the atoms' spin on one P, two Se and one S, its nearest P (at first 2.21 Å away) moves about 0.05 Å outwards. At a charge of 0, its nearest P (at first 2.21 Å away) moves about 0.3 Å inwards.", "No run was made at a negative charge, since the search stops where PBEsol shows no level of the defect's own for more electrons, so such a state isn't ruled out. That near the valence-band top, and at so high a charge, (+2/+1) may not lie in the gap at all, given the error of the correction for the cell's size.", "The study in r²SCAN has these doubts, which the hybrid hasn't tested. A separate search, for the crystal's doping limits, found this defect lower, with a formation energy at the valence-band top of 4.63 eV at a charge of −2, though perhaps on another site. So a stable charge or a level may be missing or wrong here.", "In the study in r²SCAN, the last hole at a charge of +2 is bound hardly more deeply, if at all, than one that traps itself in the perfect crystal, which gains 0.16 eV with its self-interaction avoided. So it may belong or pass to the host, and that charge may not be stable."]}, "run_times": {"this_property": ["Our DFT code, r²SCAN single point (12 atoms, 36 k-points): 13 s on 4 vCPUs (AMD EPYC).", "Our DFT code, r²SCAN single point (12 atoms, 144 k-points): 13 s on 16 vCPUs (AMD EPYC).", "Our DFT code, r²SCAN single point with band energies (12 atoms, 36 k-points, bands at 101 k-points): 11 s on 16 vCPUs (AMD EPYC).", "Our DFT code, r²SCAN single point with band energies (12 atoms, 36 k-points, bands at 22 k-points): 18 s on 4 vCPUs (AMD EPYC).", "Our DFT code, HSE06 single point with band energies (12 atoms, 60 k-points, bands at 2 k-points): 2.8 min on 32 vCPUs (Intel Xeon).", "Our DFT code, r²SCAN single point with band energies (12 atoms, 72 k-points, bands at 4 k-points): 15 s on 4 vCPUs (AMD EPYC).", "Our DFT code, r²SCAN DFPT Γ-point phonons, permittivity and Born charges with their ground state (12 atoms, 60 k-points, further k-points of its own for the field's response): 69 s on 16 vCPUs (AMD EPYC).", "pydefect, finite-size charge corrections, 10 runs: 2 to 3 s each on 4 vCPUs (AMD EPYC), summing to 23 s.", "Its runs, timed or not, include those on the perfect crystal, and the semilocal search for the defect's structures."]}}